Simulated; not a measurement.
{"material": "amorphous As₂₈Ge₂₃Se₃₂S₁₇", "family": "selector and phase-change alloys", "design": {"base": "Se", "second": "Ge", "second_percent": 23, "third": "S", "third_percent": 17, "fourth": "As", "fourth_percent": 28}, "nominal_atomic_percent": {"As": 28.0, "Ge": 23.0, "S": 17.0, "Se": 32.0}, "method": "One cell of this glass, which learned potentials quenched from the melt and DFT then relaxed. One cell's values scatter about the glass's. The melts were cooled under a load, which was chosen to bring six trial glasses near their measured densities. So fast a quench leaves more disorder than a real glass has, and the composition may really crystallise or unmix. VASP then calculated the cells in r²SCAN+rVV10 at one k-point, without spin. A cell counts as relaxed if no force is over 0.15 eV/Å. A learned potential proposes how the ions follow a strain or a field, and directions in which it slides are pinned. That can leave one cell's modulus a fifth too high. The moduli are Voigt's averages, an upper bound. Neighbours are counted within 0.4 Å of the sum of their covalent radii but not across four-membered rings, and their means are over the atoms. The mean bond length averages each kind of bond's median. The formation energy is from the elements' crystals and molecules, whose runs had their own cutoff and k-meshes, with no correction. The electrons' responses are plain r²SCAN's. The spectrum is of independent electrons on a finer mesh, with the empty bands raised by HSE06's shift. Tauc's line is fitted where α is 100,000 to 400,000 per cm. The index is at 1550 nm, from that spectrum alone. The index leaves out the defects' absorption, below the Tauc gap or under 0.25 eV in r²SCAN. A nearly gapless cell's index can be a fifth from the others'.", "check_against_measurements": {"summary": "Against measurements on chalcogenide films and glasses, this method's mean error, and its root-mean-square error in a change, were: density 3% low and 4% (32 cases, and 1 with no value); Young's modulus 14% low and 20% (32 cases); index 7% high and 11% (18 cases); dielectric constant κ 4% high and 24% (8 cases, and 2 with no value); Tauc gap 22% low and 29% (27 cases). Over amorphous materials of all sorts, they were 1% high and 2% for 50 bond lengths, and 1% high and 13% for 53 coordination numbers. Between like materials the Tauc gap did no better than predicting no change. There were too few cases to judge dielectric constant κ. No formation energy or thermal conductivity was compared.", "properties": {"density": {"bar": "met", "least_change_taken_as_resolved": "10%"}, "Young's modulus": {"bar": "missed, with an error in a change of 20%, against a bar of 13% and 44% for predicting no change", "least_change_taken_as_resolved": "22%"}, "refractive index": {"bar": "missed, with an error in a change of 11%, against a bar of 3.5% and 22% for predicting no change", "least_change_taken_as_resolved": "13%"}, "mean bond length": {"bar": "missed, with an error in a change of 2.7% among films, against a bar of 2% and 22% for predicting no change", "least_change_taken_as_resolved": "4%"}, "mean coordination number": {"bar": "missed, with an error in a change of 13% (15% among films), against a bar of 10% and 69% for predicting no change", "least_change_taken_as_resolved": "17%"}}, "failed": {"Tauc gap, between like materials": "an error in a change of 29%, against a bar of 9% and 24% for predicting no change"}}, "atoms_in_the_cell": {"As": 28, "Ge": 23, "S": 17, "Se": 32}, "density_g_per_cm3": 3.87, "youngs_modulus_gpa": 18.239, "mean_coordination": 2.74, "mean_bond_length_angstrom": 2.388, "formation_energy_ev_per_atom": -0.122, "static_dielectric_constant": 9.171, "refractive_index": 2.687, "tauc_gap_ev": 1.363, "bulk_modulus_gpa": 11.834, "shear_modulus_gpa": 7.336, "electronic_dielectric_constant": 6.631, "hse06_gap_between_levels_at_gamma_ev": 1.284, "failures": [], "structure_from_the_learned_potential": {"cubic_cell_side_angstrom": 14.267, "positions_angstrom": {"As": [[9.575, 7.131, 1.187], [4.799, 10.315, 2.065], [13.954, 13.692, 12.99], [8.139, 10.574, 8.771], [3.142, 10.763, 5.619], [14.132, 0.724, 0.814], [1.486, 3.33, 6.641], [5.081, 3.619, 0.313], [1.719, 8.382, 0.357], [1.963, 10.747, 13.832], [12.516, 2.404, 0.105], [10.76, 12.163, 13.419], [10.098, 13.69, 1.057], [4.996, 11.381, 12.501], [3.986, 11.951, 0.452], [13.55, 10.974, 5.182], [13.489, 4.308, 6.486], [5.639, 11.618, 4.177], [1.337, 12.89, 2.602], [13.085, 11.726, 0.014], [10.407, 1.312, 13.759], [1.481, 10.766, 3.906], [13.131, 13.091, 2.108], [8.033, 0.969, 4.78], [11.655, 14.163, 12.158], [7.579, 13.724, 1.238], [5.955, 11.692, 8.637], [9.488, 12.634, 9.187]], "Ge": [[10.337, 3.068, 3.154], [13.457, 5.997, 12.614], [1.514, 6.59, 4.772], [6.448, 8.873, 0.804], [7.156, 6.638, 8.791], [8.804, 2.875, 6.152], [13.425, 8.522, 5.354], [7.313, 1.651, 2.483], [2.962, 13.154, 5.607], [6.385, 13.524, 10.306], [6.695, 4.023, 6.764], [8.384, 7.794, 10.608], [5.31, 0.624, 7.506], [2.691, 9.085, 2.494], [0.575, 4.687, 9.646], [3.674, 6.993, 13.878], [2.092, 4.023, 12.708], [10.193, 9.601, 0.763], [7.325, 7.317, 5.968], [10.202, 8.645, 4.311], [11.853, 0.985, 7.138], [10.712, 6.772, 12.063], [12.645, 12.533, 8.056]], "S": [[12.957, 3.997, 8.652], [11.363, 8.242, 6.181], [6.139, 4.663, 8.865], [5.937, 8.08, 7.568], [8.541, 6.731, 12.573], [10.028, 4.309, 4.986], [0.052, 11.227, 7.294], [7.745, 9.893, 10.881], [13.259, 0.307, 8.755], [6.25, 1.306, 9.372], [11.39, 13.194, 6.322], [11.662, 4.755, 12.089], [5.378, 8.277, 13.194], [0.885, 3.035, 11.133], [8.044, 9.079, 4.823], [10.571, 6.803, 3.131], [10.546, 7.667, 10.038]], "Se": [[4.063, 5.499, 1.438], [1.018, 14.135, 4.621], [2.874, 10.574, 11.632], [12.944, 2.181, 5.439], [9.942, 2.045, 8.081], [6.696, 13.052, 6.797], [7.806, 12.329, 3.157], [13.971, 7.254, 3.39], [11.454, 11.347, 9.725], [8.591, 3.44, 1.592], [4.569, 13.713, 3.863], [9.014, 6.39, 7.327], [12.309, 7.931, 13.419], [2.139, 4.32, 4.558], [6.23, 5.499, 4.926], [5.04, 2.399, 2.374], [3.122, 14.09, 7.804], [3.555, 7.627, 4.114], [0.722, 7.478, 6.838], [8.541, 13.318, 11.293], [7.998, 10.412, 0.033], [2.458, 4.87, 8.239], [4.806, 13.73, 12.027], [0.607, 5.076, 14.255], [3.636, 5.639, 11.903], [5.082, 2.412, 6.001], [3.169, 2.302, 13.86], [7.252, 6.964, 1.882], [12.358, 3.707, 2.148], [0.24, 6.797, 10.654], [10.866, 10.47, 3.03], [10.227, 0.777, 3.855]]}}, "structure_relaxed_by_dft": {"cubic_cell_side_angstrom": 14.317, "positions_angstrom": {"As": [[9.628, 7.266, 1.214], [4.75, 10.398, 2.044], [14.003, 13.704, 13.084], [8.154, 10.632, 8.746], [3.125, 10.859, 5.628], [14.124, 0.666, 0.873], [1.456, 3.374, 6.727], [5.11, 3.654, 0.342], [1.718, 8.436, 0.391], [1.894, 10.774, 13.825], [12.551, 2.369, 0.143], [10.795, 12.233, 13.332], [10.131, 13.691, 0.988], [5.02, 11.364, 12.59], [3.909, 12.014, 0.429], [13.547, 10.92, 5.167], [13.509, 4.379, 6.562], [5.589, 11.603, 4.139], [1.263, 12.858, 2.522], [13.037, 11.722, 0.026], [10.448, 1.31, 13.798], [1.469, 10.807, 3.919], [13.076, 13.069, 2.142], [8.129, 0.96, 4.762], [11.73, 14.291, 12.148], [7.596, 13.78, 1.201], [5.948, 11.733, 8.668], [9.509, 12.71, 9.15]], "Ge": [[10.433, 3.098, 3.161], [13.501, 6.025, 12.733], [1.543, 6.594, 4.81], [6.491, 8.961, 0.84], [7.196, 6.652, 8.811], [8.889, 2.891, 6.12], [13.465, 8.49, 5.39], [7.399, 1.631, 2.481], [2.938, 13.248, 5.512], [6.393, 13.563, 10.324], [6.79, 4.028, 6.751], [8.39, 7.793, 10.652], [5.329, 0.616, 7.487], [2.689, 9.124, 2.546], [0.596, 4.715, 9.746], [3.692, 7.044, 14.007], [2.089, 4.073, 12.824], [10.276, 9.74, 0.804], [7.383, 7.329, 5.975], [10.242, 8.711, 4.36], [11.92, 0.991, 7.133], [10.74, 6.768, 12.115], [12.68, 12.546, 8.013]], "S": [[13.028, 4.003, 8.738], [11.406, 8.288, 6.251], [6.218, 4.643, 8.866], [5.947, 8.057, 7.56], [8.573, 6.778, 12.655], [10.155, 4.345, 5.012], [14.315, 11.156, 7.293], [7.814, 9.934, 10.876], [13.32, 0.265, 8.738], [6.172, 1.301, 9.411], [11.435, 13.263, 6.288], [11.71, 4.757, 12.227], [5.391, 8.327, 13.296], [0.855, 3.077, 11.26], [8.076, 9.125, 4.865], [10.615, 6.88, 3.158], [10.552, 7.596, 10.053]], "Se": [[4.104, 5.536, 1.497], [0.971, 14.178, 4.511], [2.907, 10.538, 11.671], [13.081, 2.212, 5.488], [10.008, 2.054, 8.071], [6.706, 13.077, 6.807], [7.775, 12.377, 3.138], [14.013, 7.198, 3.437], [11.457, 11.381, 9.704], [8.662, 3.465, 1.622], [4.592, 13.745, 3.819], [9.074, 6.428, 7.365], [12.331, 7.968, 13.47], [2.215, 4.33, 4.663], [6.326, 5.495, 4.901], [5.137, 2.449, 2.423], [3.106, 14.174, 7.716], [3.59, 7.625, 4.123], [0.731, 7.478, 6.88], [8.564, 13.386, 11.27], [8.047, 10.477, 0.022], [2.493, 4.877, 8.36], [4.831, 13.715, 12.077], [0.602, 5.12, 0.068], [3.608, 5.713, 12.017], [5.169, 2.413, 5.977], [3.159, 2.36, 14.008], [7.305, 7.044, 1.89], [12.433, 3.769, 2.127], [0.22, 6.822, 10.755], [10.881, 10.569, 3.089], [10.34, 0.796, 3.84]]}}, "run_times": ["melt and quench on a learned NEP in LAMMPS, and an anneal on PET-MAD-S 1.6, 6 runs (100 atoms): 725 to 844 s each on 4 vCPUs (Intel Xeon).", "r²SCAN+rVV10 relaxation in VASP, 6 runs (100 atoms): 315 to 1,589 s each on 16 vCPUs (AMD EPYC, Intel Xeon).", "r²SCAN response to a field in VASP, 4 runs (100 atoms): 1,253 to 3,720 s each on 16 vCPUs (AMD EPYC, Intel Xeon).", "r²SCAN+rVV10 elastic constants in VASP, 6 runs (100 atoms): 860 to 1,248 s each on 16 vCPUs (AMD EPYC, Intel Xeon).", "HSE06 levels in VASP, 4 runs (100 atoms): 137 to 263 s each on 16 vCPUs (AMD EPYC, Intel Xeon).", "r²SCAN optical spectrum in VASP, 4 runs (100 atoms): 447 to 887 s each on 16 vCPUs (AMD EPYC, Intel Xeon).", "r²SCAN+rVV10 force constants in VASP, 3 runs (100 atoms): 486 to 1,184 s each on 16 vCPUs (AMD EPYC)."]}